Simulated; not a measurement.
{"formula": "LiSr2CoN2", "space_group": "P4_2/mnm", "property": "electric field gradients and quadrupole couplings", "method": {"name": "r²SCAN", "program": "dft", "known_error": "In our tests on 74 crystals, none a known magnet or with a U, 83 quadrupole couplings lay typically 10% from the measured ones, but small ones can be far off, and in four salts with nearly degenerate d orbitals Fe's Mössbauer splittings were mostly 1.6 to 3 times too large."}, "notes": ["The gradients are for atoms at rest. Vzz is the tensor's principal value of largest size. A coupling is the size of eQVzz/h, for the isotope's tabulated quadrupole moment Q (Stone, IAEA, INDC(NDS)-0833, 2021).", "The gradients are those of the magnetic state, whose order, uneven filling of the orbitals or slight distortion can give a site a gradient or an asymmetry that the structure's symmetry forbids. Where it makes a site's atoms differ, the largest is given. An NQR line leaves out the hyperfine field of that order, which would split it.", "The remaining notes are on the crystal's structure and ground state.", "r²SCAN can choose the wrong magnetic order, or give one to a crystal that really has none."], "caution": "Some of these results are doubtful; see the notes after them.", "values": {"sites": {"Li": {"Vzz_1e21_V_per_m2": -0.67, "asymmetry": 0.06, "isotope": "7Li", "quadrupole_coupling_size_MHz": 0.648, "highest_NQR_line_MHz": 0.324}, "Sr": {"Vzz_1e21_V_per_m2": -7.72, "asymmetry": 0.0, "isotope": "87Sr", "quadrupole_coupling_size_MHz": 57.0, "highest_NQR_line_MHz": 9.49}, "Co": {"Vzz_1e21_V_per_m2": 0.88, "asymmetry": 0.99, "isotope": "59Co", "quadrupole_coupling_size_MHz": 8.94, "highest_NQR_line_MHz": 1.71}, "N": {"Vzz_1e21_V_per_m2": 1.17, "asymmetry": 0.53, "isotope": "14N", "quadrupole_coupling_size_MHz": 0.579, "highest_NQR_line_MHz": 0.511}}}, "structure": {"cell": {"a": 5.381, "c": 7.329}, "sites": [["Li", "2a", 0, 0, 0], ["Sr", "4d", 0, 0.5, 0.25], ["Co", "2b", 0, 0, 0.5], ["N", "4f", 0.2644, 0.2644, 0]], "relaxed_in": "r²SCAN", "starting_structure": "a calculated one from the Materials Project"}, "ground_state": {"method": "r²SCAN", "program": "dft", "energy_above_hull_meV_per_atom": 0, "magnetic_order": "ferromagnetic"}, "notes_on_the_results": {"notes": ["By Löwdin's projections, Co's d orbitals hold 7.62 electrons, and dxy + dx²−y² − (dxz + dyz)/2 − dz² is −0.47, with z along the axis of Vzz. These counts move charge from anions to cations, so they compare only between sites with like neighbours, and to about 0.03 electron. A positive imbalance makes Vzz more positive, but uneven p orbitals, which aren't counted, often outweigh it.", "Where the asymmetry is near 1, Vzz's sign and axis say little.", "The remaining notes are on the crystal's structure and ground state.", "Without a U, the gap in r²SCAN of a compound with moments on an open d shell can be several times too narrow."]}, "run_times": {"this_property": ["r²SCAN single point with electric field gradients (12 atoms, 256 k-points, spin-polarised): 33 s on 4 vCPUs (AMD EPYC).", "r²SCAN single point (12 atoms, 256 k-points, spin-polarised): 39 s on 4 vCPUs (AMD EPYC).", "Together these used 4.8 vCPU-minutes."]}}